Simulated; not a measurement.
{"formula": "ScTi2S4", "space_group": "C2/m", "property": "altermagnetism and spin splitting", "method": {"name": "r²SCAN", "program": "dft", "known_error": "Its classing of a given order agreed with a second analysis for all 137 antiferromagnets in our tests, so it is as sure as the calculated order and structure."}, "notes": ["In the calculated order, spins are opposed in half of the Ti–Ti pairs at 3.17 Å and in all at 3.50 Å. The real crystal's pattern can be another.", "The remaining notes are on the crystal's structure and ground state.", "Without a U, r²SCAN can turn an insulating sulfide or selenide with moments into a metal, as r²SCAN did GaV₄S₈ in our tests, though most such metals had no gap in HSE06 either.", "r²SCAN can give a metal moments that are too large, or that the real one lacks, and can choose the wrong order."], "caution": "The crystal's structure or ground state is in some doubt; see the notes after the results.", "structure": {"cell": {"a": 13.409, "b": 3.496, "c": 6.08, "beta": 115.44}, "sites": [["Sc", "2a", 0, 0, 0], ["Ti", "4i", 0.2561, 0, 0.2884], ["S", "4i", 0.1227, 0, 0.4594], ["S", "4i", 0.3617, 0, 0.0185]], "relaxed_in": "r²SCAN", "starting_structure": "a calculated one from the Alexandria database"}, "values": {"is_altermagnet": false, "largest_spin_moment_within_a_sphere_μB": 0.48}, "ground_state": {"method": "r²SCAN", "program": "dft", "energy_above_hull_meV_per_atom": 49, "magnetic_order": "antiferromagnetic"}, "notes_on_the_results": {"notes": ["It isn't an altermagnet, since a translation takes one spin's atoms to the other's, which makes the two spins' bands the same at every k-point. None of the orders that were searched is one.", "The remaining notes are on the crystal's structure and ground state.", "In its magnetic order, a distortion strains the crystal by up to 0.3% and shifts atoms by up to 0.03 Å, which is averaged out in the structure that is given."]}}